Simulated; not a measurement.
{"formula": "Sc3MgPt2", "space_group": "Pmc2_1", "property": "plasma frequency and Fermi velocity", "method": {"name": "r²SCAN", "program": "The DFT code and BoltzTraP2 26.3.1", "known_error": "In our tests on 28 metals, its plasma frequencies missed the measured ones by 13% in the median and were mostly too high, most of all in the magnets Fe and FeSn, at 1.7 and 2.6 times the measured."}, "notes": ["BoltzTraP2 interpolated the bands from 7056 irreducible k-points. The sums over the Fermi surface are at 300 K, without spin–orbit coupling. The plasma frequency is Drude's, unscreened. All electrons are taken to have one mean free path λ, which isn't calculated. Correlations that make electrons heavier are left out."], "values": {"plasma_frequency_eV": 1.82, "rms_fermi_velocity_1e5_m_per_s": 1.63, "resistivity_times_mean_free_path_1e-16_ohm_m2": 27.1, "lowest_plasma_frequency_eV": 1.76, "highest_plasma_frequency_eV": 1.88, "resistivity_times_mean_free_path_along_best_axis_1e-16_ohm_m2": 25.1, "resistivity_times_mean_free_path_along_worst_axis_1e-16_ohm_m2": 28.7}, "structure": {"cell": {"a": 4.419, "b": 8.146, "c": 6.674}, "sites": [["Sc", "2a", 0, 0.0751, 0], ["Sc", "2a", 0, 0.3269, 0.3621], ["Sc", "2b", 0.5, 0.1824, 0.6706], ["Mg", "2b", 0.5, 0.4232, 0.0432], ["Pt", "2a", 0, 0.3492, 0.7657], ["Pt", "2b", 0.5, 0.1336, 0.2755]], "relaxed_in": "r²SCAN", "starting_structure": "a calculated one from the Alexandria database"}, "ground_state": {"method": "r²SCAN", "program": "dft", "energy_above_hull_meV_per_atom": 17, "magnetic_order": "none"}, "notes_on_the_results": {"notes": ["The plasma frequency is 1.88 eV along b, 1.81 along c and 1.76 along a, with a root mean square of 1.82. On their own k-mesh, these sums have 0.96 states per eV and atom at the Fermi level.", "The resistivity times λ is 25.1 × 10⁻¹⁶ Ω m² along c, 27.7 along b and 28.7 along a, with a harmonic mean of 27.1."]}, "run_times": {"this_property": ["r²SCAN single point with band energies, 18 runs (12 atoms, 200 k-points): from 18 s (bands at 69 k-points) to 66 s (bands at 1,176 k-points) on 16 vCPUs (AMD EPYC), summing to 13 min.", "BoltzTraP2, band interpolation and Boltzmann transport, 5 runs (12 atoms, 7 bands): from 3 s (69 irreducible k-points) to 43 s (2,550 irreducible k-points) on 4 vCPUs (AMD EPYC), summing to 59 s.", "BoltzTraP2, band interpolation and Boltzmann transport (12 atoms, 7 bands, 7,056 irreducible k-points): 2.6 min on 32 vCPUs (Intel Xeon).", "Together these used 4.8 vCPU-hours."]}}